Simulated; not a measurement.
{"formula": "Ag2GeSeS2", "space_group": "Cmc2_1", "property": "surface energy and band edges", "of": {"face": "(1 1 0)", "termination": "GeSeS, with Ag at 0.20 Å beneath it as cut"}, "method": {"name": "r²SCAN on a slab, with HSE06 for the band edges that are marked so", "program": "dft", "known_error": "In our tests on ten faces, ionisation energies were on average 0.4 eV off in HSE06 and 0.8 in r²SCAN, and up to 1.1 and 1.7 too low (MgO), and seven faces' affinities 0.3 and 0.4 eV off on average, and up to 0.9 and 1.2; the surface energy is untested."}, "notes": ["The cut breaks 4.3 Ag–S (2.56 Å) and 4.3 Ge–Se (2.42 Å) bonds per nm², for the two new faces together.", "The slab is bare and stoichiometric. A learned potential (PET-OMat) chose its cut and starting positions, from which r²SCAN relaxed it, with its middle held. A reconstruction may have been missed.", "The remaining notes are on the crystal's structure and ground state.", "r²SCAN puts Cu's and Ag's filled d levels too high, so such a compound's gap is typically 0.6 to 1.1 eV too narrow, and can close."], "caution": "Some of these results are doubtful; see the notes after them.", "values": {"surface_energy_J_per_m2": 0.29, "ionisation_energy_eV": 5.75, "electron_affinity_eV": 4.95, "ionisation_energy_hse06_eV": 6.21, "electron_affinity_hse06_eV": 4.74, "gap_at_face_eV": 0.8, "tensile_surface_stress_averaged_over_directions_N_per_m": 0.2, "outer_atoms_move_out_from_slab_middle_A": {"Ge": -0.51, "Se": 0.26, "S": 0.0}}, "structure": {"cell": {"a": 11.938, "b": 7.113, "c": 6.653}, "sites": [["Ag", "8b", 0.1678, 0.1428, 0], ["Ge", "4a", 0, 0.3344, 0.4588], ["Se", "4a", 0, 0.347, 0.8302], ["S", "8b", 0.1554, 0.1912, 0.3758]], "relaxed_in": "r²SCAN", "starting_structure": "a calculated one, made by putting other elements into a structure from the Materials Project or the Crystallography Open Database and relaxing it with the learned potential PET-OMat", "slab": {"atoms": 36, "thickness_A": 18.3, "surface_cell": {"a": 6.65, "b": 6.95, "gamma": 90.0}}}, "ground_state": {"method": "r²SCAN", "program": "dft", "energy_above_hull_meV_per_atom": 9, "magnetic_order": "none"}, "notes_on_the_results": {"notes": ["Another cut of this face, which the learned potential puts about as low or lower, wasn't calculated to the end or failed a check."]}, "run_times": {"this_property": ["The learned potential PET-OMat, first guess at the structure, which DFT may not use (12 atoms): 13 s on 4 vCPUs (AMD EPYC).", "The learned potential PET-OMat, screening and relaxations of candidate slabs, 3 runs (at most 128 atoms): from 74 s (1 face) to 5.2 min (12 faces) on 16 vCPUs (AMD EPYC), summing to 7.9 min.", "r²SCAN relaxation in a fixed cell, 7 runs (cell with vacuum): from 46 s (36 atoms, 8 k-points, 6 steps) to 1.7 min (60 atoms, 8 k-points, 6 steps) on 16 vCPUs (AMD EPYC), summing to 7.2 min.", "r²SCAN single point, 7 runs: from 17 s (12 atoms, 120 k-points) to 63 s (36 atoms, 6 k-points, cell with vacuum) on 4 vCPUs (AMD EPYC), summing to 3.9 min.", "r²SCAN single point, 6 runs (cell with vacuum): from 23 s (24 atoms, 25 k-points) to 64 s (60 atoms, 15 k-points) on 16 vCPUs (AMD EPYC), summing to 3.4 min.", "r²SCAN single point with band energies, 3 runs (cell with vacuum): from 59 s (36 atoms, 25 k-points, bands at 16 k-points) to 2.2 min (60 atoms, 15 k-points, bands at 14 k-points) on 16 vCPUs (AMD EPYC), summing to 4.2 min.", "r²SCAN single point with band energies, 2 runs (12 atoms, bands at 1 k-point): 9 s (64 k-points) and 12 s (105 k-points) on 4 vCPUs (AMD EPYC).", "HSE06 single point with band energies (12 atoms, 64 k-points, bands at 1 k-point): 50 s on 16 vCPUs (AMD EPYC).", "HSE06 single point, 3 runs (cell with vacuum): from 5.0 min (24 atoms, 9 k-points) to 15 min (36 atoms, 6 k-points) on 16 vCPUs (AMD EPYC), summing to 26 min.", "Together these used 14 vCPU-hours.", "These runs were for 4 cuts of its faces together."]}}